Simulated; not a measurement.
{"formula": "Zr3FeIr2ZnAl2", "space_group": "Amm2", "property": "orbital make-up of the electronic states", "method": {"name": "r²SCAN, with Löwdin's projections of the states", "program": "our DFT code", "known_error": "In our tests on 61 crystals, our DFT code and VASP agreed within 0.05 eV on a centre and 1 point on a share nine times in ten, but another choice of orbitals often changes a share by 10 to 60% of itself, and typically moves a centre by 0.1 eV, or by 0.3 for an early metal's d and 0.7 for a metal's p."}, "notes": ["Our DFT code projects the states on free atoms' orbitals, made orthogonal by Löwdin's method, and our own script averages over energy, so counts and shares are approximate.", "A shell's centre is the mean energy of the middle 80% of its filled states, over all its element's atoms, and its marks are the means around their 10% and 90% points. Its count includes its share of the bonds, so a formally empty shell has one too.", "In our tests against measurement (in arXiv:1505.05245 and arXiv:2007.11150), r²SCAN put the d states of Zn and Cd 1.6 to 3.2 eV too high.", "Energies are from the Fermi level, and states are counted down to −12 eV, or −17 for Zr 4d, Zn 3d and Al 3p. A shell may have gaps between its marks, so its centre is a mean and needn't be a level. Weight in a distant band can pull a mark far out, and the centre too.", "Densities of states are of both spins, and are converged to about 5%, except beside narrow peaks and in dips. Those at the Fermi level are averaged over about 0.1 eV, so beside a steep edge they take in its tail.", "The rest of the states lies in shells that aren't named, such as most elements' outer s, or in no orbital, as between the atoms. Most metals' empty p shells aren't projected on, so their neighbours' counts and shares take in part of that weight.", "These states are calculated without spin–orbit coupling, which would split Ir 5d.", "The remaining notes are on the crystal's structure and ground state.", "r²SCAN puts the magnetic metals Cr, Fe and Co too low in energy beside many of their compounds, so one that has been made can seem unstable, most of all where that element is among its competing phases.", "r²SCAN can give a metal moments that are too large, or that the real one lacks, and can choose the wrong order."], "values": {"filled_shells": {"Zr 4d": {"electrons_per_atom": 3.1, "centre_eV": -2.57, "lower_mark_eV": -5.3, "upper_mark_eV": -0.4}, "Fe 3d": {"electrons_per_atom": 6.9, "centre_eV": -2.21, "lower_mark_eV": -3.7, "upper_mark_eV": -0.5}, "Ir 5d": {"electrons_per_atom": 8.0, "centre_eV": -3.16, "lower_mark_eV": -4.6, "upper_mark_eV": -1.6}, "Zn 3d": {"electrons_per_atom": 9.9, "centre_eV": -7.19, "lower_mark_eV": -7.3, "upper_mark_eV": -6.9}, "Al 3p": {"electrons_per_atom": 2.4, "centre_eV": -3.0, "lower_mark_eV": -6.1, "upper_mark_eV": -0.5}}, "states_at_the_fermi_level_per_eV_per_atom": 0.65, "mean_states_per_eV_per_atom_in_ranges_from_the_fermi_level": {"−1.5 to 0 eV": 0.7, "−0.3 to 0 eV": 0.71, "0 to 0.3 eV": 0.61, "0 to 1.5 eV": 0.56}, "shares_at_the_fermi_level_percent": {"Zr 4d": 37, "Fe 3d": 24, "Ir 5d": 13, "Al 3p": 12, "the rest": 14}, "states_at_the_fermi_level_per_eV_per_atom_of_its_element": {"Zr 4d": 0.71, "Fe 3d": 1.43, "Ir 5d": 0.38, "Zn 3d": 0.014, "Al 3p": 0.36}}, "structure": {"cell": {"a": 3.259, "b": 12.687, "c": 7.327}, "sites": [["Zr", "2a", 0, 0, 0], ["Zr", "4d", 0, 0.1937, 0.4081], ["Fe", "2a", 0, 0, 0.6129], ["Ir", "4e", 0.5, 0.1695, 0.1023], ["Zn", "2b", 0.5, 0, 0.3371], ["Al", "4e", 0.5, 0.1332, 0.7396]], "relaxed_in": "r²SCAN", "starting_structure": "a calculated one from the Open Quantum Materials Database"}, "ground_state": {"method": "r²SCAN", "program": "our DFT code", "energy_above_hull_meV_per_atom": 119, "magnetic_order": "antiferromagnetic"}, "notes_on_the_results": {"notes": ["Within 1.5 eV of the Fermi level the density of states, per eV and atom and averaged over about 0.1 eV, is highest (1.18) at +1.30 eV. Within 1.5 eV of the Fermi level it is lowest (0.17) at +0.90 eV."]}, "run_times": {"this_property": ["Our DFT code, r²SCAN single point with density of states (36 atoms, 108 k-points, 726-point k-mesh for the density of states, spin-polarised): 29 min on 16 vCPUs (Intel Xeon)."]}}